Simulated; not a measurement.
{"formula": "LiPbPuO5", "space_group": "C2/c", "property": "relaxed structure and formation energy", "method": {"name": "r²SCAN+U (U = 1 eV on Pu)", "program": "dft", "known_error": "On 18 oxides and halides of Np and Pu in our tests, each left out of the fit of its elements' energies, it missed measured formation enthalpies by 0.04 eV per atom on average, but, partly against estimated enthalpies, it put some halides 0.05 to 0.27 too low."}, "notes": ["A learned potential took the relaxation's first steps, and DFT finished it. No distortion of lower symmetry was looked for, except any that an order of spins or orbitals brings, so the crystal may be unstable against one.", "The values with spin–orbit coupling rest on a further run, with no atom moved and the spins started along c. All the others leave it out. Without spin–orbit coupling, the formation energy of a compound of Pb or Bi is probably too low.", "The hull is built from a list of measured and predicted phases of these elements, in the same method. Most of those were relaxed by a learned potential and then loosely by DFT, which in a few left the potential's cell as it was.", "The energies of the metals with a U, and of O₂, F₂ and Cl₂, each have a shift that is fitted to measured formation enthalpies.", "The density takes Pu's mass number as 244.", "A label such as O1 counts that element's sites, in the structure's order.", "The formation energy is relative to bcc Li, fcc Pb, Pu's fitted energy and O₂'s fitted energy.", "Our list of phases has no other structure of this formula, so none was compared.", "The moments on plutonium are the spins alone, without the orbital moment, which opposes the spin and is usually as large or larger. The real moments on plutonium, and their order, may be quite different, or they may vanish.", "Plutonium has no stable isotope, so this crystal is radioactive.", "The formation energy isn't corrected for spin–orbit coupling.", "In our tests on NpO₂ and PuO₂, the gap in r²SCAN+U was 0.9 to 1.4 eV too narrow (against the measured gaps in McCleskey et al., J. Appl. Phys. 113, 013515, 2013).", "With spin–orbit coupling a gap in r²SCAN+U is usually too narrow, so it needn't be nearer the real one than the gap without.", "r²SCAN+U can choose the wrong magnetic order, or give one to a crystal that really has none."], "caution": "Some of these results are doubtful; see the notes after them.", "values": {"formation_energy_eV_per_atom": -2.067, "energy_above_hull_meV_per_atom": 119, "band_gap_eV": 1.81, "gap_is_direct": true, "least_direct_gap_eV": 1.81, "density_g_per_cm3": 7.33, "volume_Å3_per_atom": 15.24, "magnetic_order": "antiferromagnetic", "kind_of_order_is_decided_in_this_method": true, "net_moment_μB_per_formula_unit": 0.0, "band_gap_with_spin_orbit_eV": 1.39, "dimensions_of_bonding": 3, "is_polar": false, "nearest_neighbours_Å": {"Pu–O": 1.86, "Li–O": 1.99, "Pb–O": 2.3}, "neighbours": {"Li": "4 O (2 at 1.99 and 2 at 2.00 Å) [LiO₄ tetrahedron, angles 98 to 118°]", "Pb": "7 O at 2.30 to 2.80 Å", "Pu": "6 O (2 at 1.86, 2 at 2.00 and 2 at 2.15 Å) [PuO₆ octahedron, uneven bonds, angles 85 to 95°]", "O1": "2 Pu at 2.15 Å and 1 Pb at 2.30 Å", "O2": "1 Pu at 1.86 Å, 1 Li at 2.00 Å and 1 Pb at 2.75 Å", "O3": "1 Li at 1.99 Å, 1 Pu at 2.00 Å and 2 Pb at 2.55 and 2.80 Å"}, "shortest_distances_of_other_pairs_Å": {"Li–Pu": 3.52, "Pb–Pu": 3.61, "Li–Pb": 3.61}, "lowest_mixture_of_other_formulas": [{"formula": "PbO2", "space_group": "P4_2/mnm", "share_of_atoms": 0.375, "formation_energy_eV_per_atom": -1.063, "structure_is_from": "the Materials Project"}, {"formula": "PuO2", "space_group": "Fm-3m", "share_of_atoms": 0.3, "formation_energy_eV_per_atom": -3.613, "structure_is_from": "the Materials Project"}, {"formula": "Li5PuO6", "space_group": "C2/m", "share_of_atoms": 0.3, "formation_energy_eV_per_atom": -2.348, "structure_is_from": "Alexandria"}, {"formula": "O2", "share_of_atoms": 0.025}], "energy_above_that_mixture_meV_per_atom": 119}, "structure": {"cell": {"a": 7.094, "b": 9.471, "c": 8.018, "beta": 115.11}, "sites": [["Li", "4e", 0, 0.0534, 0.25], ["Pb", "4e", 0, 0.435, 0.25], ["Pu", "4c", 0.25, 0.25, 0], ["O", "4e", 0, 0.6784, 0.25], ["O", "8f", 0.0602, 0.1921, 0.0901], ["O", "8f", 0.2459, 0.4453, 0.0932]], "relaxed_in": "r²SCAN+U (U = 1 eV on Pu)", "before_relaxation": {"source": "a calculated one from the Alexandria database", "space_group": "C2/c", "cell": {"a": 7.213, "b": 9.569, "c": 8.059, "beta": 115.17}, "sites": [["Li", "4e", 0, 0.054, 0.25], ["Pb", "4e", 0, 0.4346, 0.25], ["Pu", "4c", 0.25, 0.25, 0], ["O", "4e", 0, 0.6824, 0.25], ["O", "8f", 0.0616, 0.1941, 0.0946], ["O", "8f", 0.2456, 0.4453, 0.0907]]}}, "notes_on_the_results": {"notes": ["Through its 4 O, Li shares an edge with 1 Pb, and corners with 4 Pb and 4 Pu. Through its 7 O, Pb shares edges with 1 Li, 2 Pb and 4 Pu, and corners with 4 Li. Through its 6 O, Pu shares edges with 4 Pb, and corners with 4 Li and 2 Pu (Pu–O–Pu 143°).", "Occupations of the f shells' natural orbitals, out of 1 for each spin, with U = 1 eV on Pu: Pu, majority 0.99, 0.60, 0.52, 0.36, 0.25 × 2, 0.19 and minority 0.51, 0.37, 0.26, 0.22, 0.21, 0.17, 0.00. These 5f orbitals are found without spin–orbit coupling, which would mix them, so the real states are combinations of them.", "The electrons with a U may settle in several states, and this is the lowest that a search found in this cell.", "The band gap is direct, at the zone-boundary point k = (0.5, 0.5, −0.5). The conduction bands are as low at a point near k = (0.52, 0.12, −0.56), to within 0.01 eV. Here k is in the reciprocal axes of the conventional cell."]}, "run_times": {"relaxation_and_ground_state": ["The learned potential PET-OMat, first guess at the structure, which DFT may not use (16 atoms): 8 s on 4 vCPUs (AMD EPYC).", "r²SCAN+U single point, 11 runs: from 19 s (16 atoms, 30 k-points, light settings) to 55 s (16 atoms, 45 k-points, spin-polarised) on 4 vCPUs (Intel Xeon), summing to 6.8 min.", "r²SCAN+U single point, 8 runs (spin-polarised): from 13 s (32 atoms, 16 k-points, light settings) to 60 s (16 atoms, 160 k-points) on 16 vCPUs (Intel Xeon), summing to 4.9 min.", "r²SCAN+U search for the lowest filling of the orbitals, 2 runs (16 atoms, 12 k-points, spin-polarised, light settings): 18 s to 2.1 min each on 4 vCPUs (Intel Xeon).", "r²SCAN+U relaxation (16 atoms, 45 k-points, spin-polarised, 8 steps): 1.7 min on 16 vCPUs (Intel Xeon).", "r²SCAN+U single point with band energies, 4 runs (16 atoms, spin-polarised): from 23 s (30 k-points, bands at 21 k-points) to 98 s (160 k-points, bands at 188 k-points) on 16 vCPUs (Intel Xeon), summing to 4.5 min.", "r²SCAN+U+SOC single point with band energies, 2 runs (16 atoms, 30 k-points): 2.1 min (bands at 21 k-points) and 11 min (with a search for the band edges over many further k-points) on 16 vCPUs (Intel Xeon).", "Together these used 7.2 vCPU-hours."]}}